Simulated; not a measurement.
{"series": "Ir(acac)3* + O* → Ir(CH3C(O)CC(CH3)O)(acac)2* + OH* (acac is acetylacetonate, C5H7O2), on the clean faces of conductors", "what_changes": "the face", "about": "These values are gathered from the members' own records, and the series may have further members that aren't given here. A pair of members is compared in the methods that have both. The methods disagree on it if two put it in opposite orders, each by more than any stated margin, and it's otherwise too close to tell if one is within that margin. Signs are counted likewise. A percentage is null where the mean size is within the margin. Agreement between methods doesn't show that they're right.", "quantities": [{"quantity": "the reaction's energy, in eV", "methods_and_checks": ["Plane-wave PAW DFT. rev-vdW-DF2 made the structures and vibrations, from starts that learned potentials proposed, and r²SCAN+rVV10, optB88-vdW and RPBE are single points on those structures. optB88-vdW is close kin to rev-vdW-DF2, so their agreement shows little, and RPBE has no dispersion, so it binds large fragments too weakly. A star marks what is adsorbed. Each fragment is alone in its cell on a clean face, where a film that grows is crowded and rough. Energies are electronic, with no zero-point energy unless they say so. Against 9 binding energies of H, O and small molecules on Ru, Rh and Ir, derived from measurements, the mean absolute error was 0.33 eV (29% of the mean size) in rev-vdW-DF2, 0.49 (43%) in r²SCAN+rVV10, 0.33 (29%) in optB88-vdW and 0.29 (25%) in RPBE. In rev-vdW-DF2, all of them were too strong. RPBE's error is mostly that of NH₃ and two alkanes, which it binds too weakly or not at all. In rev-vdW-DF2, 7 differences between them of over 0.2 eV (0.61 on average) were 25% off, and 100% had the right sign. So rev-vdW-DF2 missed our pass mark (0.2 eV and 25%, with differences under 50% off and 85% right in sign). Trends between faces are barely tested. No measured case had a halogen, a precursor or a large ligand, or was on Mo or a compound. In all 26 whole reactions that were checked against tabulated enthalpies (of metal halides, carbonyls and RuO₄), all four methods put the way from the gaseous precursor to the film too far uphill, by a mean 1.6 to 1.9 eV a molecule (47% to 57% of the mean size). Their spread doesn't show this error, and how it's shared among the steps is unknown."], "members": [{"member": "Ir(111)", "note": "Ir(acac)3* is taken as it lands from the gas, with no full bond from its Ir to the slab. A form with one may be much lower, and may be the one in which it lands on another face.", "rev-vdW-DF2": -0.65, "r²SCAN+rVV10": -0.84, "optB88-vdW": -0.65, "RPBE": 0.27}, {"member": "Ir(211)", "note": "Ir(acac)3* is taken as it lands from the gas, with no full bond from its Ir to the slab. A form with one may be much lower, and may be the one in which it lands on another face.", "rev-vdW-DF2": -1.33, "r²SCAN+rVV10": -1.57, "optB88-vdW": -1.21, "RPBE": -0.13}], "agreement": {"margin": 0.05, "all methods but RPBE": {"on_each_member's_sign": {"agree": 2, "disagree": 0}, "on_each_pair's_order": {"agree": 1, "disagree": 0}}, "all methods": {"on_each_member's_sign": {"agree": 1, "disagree": 1}, "on_each_pair's_order": {"agree": 1, "disagree": 0}}, "r²SCAN+rVV10 against rev-vdW-DF2": {"on_each_member's_sign": {"agree": 2, "disagree": 0}, "on_each_pair's_order": {"agree": 1, "disagree": 0}, "mean_difference": -0.215, "mean_absolute_difference_as_percent_of_the_mean_size": 21.7, "mean_absolute_difference_in_changes_between_members_as_percent_of_their_mean_size": 7.4}, "optB88-vdW against rev-vdW-DF2": {"on_each_member's_sign": {"agree": 2, "disagree": 0}, "on_each_pair's_order": {"agree": 1, "disagree": 0}, "mean_difference": 0.06, "mean_absolute_difference_as_percent_of_the_mean_size": 6.1, "mean_absolute_difference_in_changes_between_members_as_percent_of_their_mean_size": 17.6}, "RPBE against rev-vdW-DF2": {"on_each_member's_sign": {"agree": 1, "disagree": 1}, "on_each_pair's_order": {"agree": 1, "disagree": 0}, "mean_difference": 1.06, "mean_absolute_difference_as_percent_of_the_mean_size": 107.1, "mean_absolute_difference_in_changes_between_members_as_percent_of_their_mean_size": 41.2}}}, {"quantity": "the barrier, as the rise from the reactants to the highest of them, the top and the products, in eV", "methods_and_checks": ["Plane-wave PAW DFT. rev-vdW-DF2 made the structures and vibrations, from starts that learned potentials proposed, and r²SCAN+rVV10, optB88-vdW and RPBE are single points on those structures. optB88-vdW is close kin to rev-vdW-DF2, so their agreement shows little, and RPBE has no dispersion, so it binds large fragments too weakly. A star marks what is adsorbed. Each fragment is alone in its cell on a clean face, where a film that grows is crowded and rough. Energies are electronic, with no zero-point energy unless they say so. Against 15 barriers of small molecules on Ru, Rh, Ir and NiAl, derived from measurements (three are those of functionals that match molecular beams, one of them RPBE), the mean absolute error was 0.41 eV (46% of the mean size) in rev-vdW-DF2, 0.50 (55%) in r²SCAN+rVV10, 0.35 (39%) in optB88-vdW and 0.16 (18%) in RPBE. On average rev-vdW-DF2 put the 7 from the gas 0.56 eV (77%) too low, the 5 splittings on the surface 0.29 eV (31%) too low and the 3 recombinations 0.28 eV (22%) too high. In rev-vdW-DF2, 29 differences between them of over 0.2 eV (0.87 on average) were 58% off, and 86% had the right sign. So rev-vdW-DF2 missed our pass mark (0.2 eV and 25%, with differences under 50% off and 85% right in sign). RPBE met it. Trends between faces are barely tested. No measured case had a halogen, a precursor or a large ligand, or was on Mo or a silicide. In all 26 whole reactions that were checked against tabulated enthalpies (of metal halides, carbonyls and RuO₄), all four methods put the way from the gaseous precursor to the film too far uphill, by a mean 1.6 to 1.9 eV a molecule (47% to 57% of the mean size). Their spread doesn't show this error, and how it's shared among the steps is unknown."], "members": [{"member": "Ir(111)", "note": "Ir(acac)3* is taken as it lands from the gas, with no full bond from its Ir to the slab. A form with one may be much lower, and may be the one in which it lands on another face. ", "rev-vdW-DF2": 1.43, "r²SCAN+rVV10": 1.59, "optB88-vdW": 1.37, "RPBE": 1.17}, {"member": "Ir(211)", "note": "Ir(acac)3* is taken as it lands from the gas, with no full bond from its Ir to the slab. A form with one may be much lower, and may be the one in which it lands on another face.", "rev-vdW-DF2": 1.22, "r²SCAN+rVV10": 1.34, "optB88-vdW": 1.24, "RPBE": 1.21}], "agreement": {"margin": 0.05, "all methods but RPBE": {"on_each_member's_sign": {"agree": 2, "disagree": 0}, "on_each_pair's_order": {"agree": 1, "disagree": 0}}, "all methods": {"on_each_member's_sign": {"agree": 2, "disagree": 0}, "on_each_pair's_order": {"agree": 0, "disagree": 0, "too_close_to_tell": 1}}, "r²SCAN+rVV10 against rev-vdW-DF2": {"on_each_member's_sign": {"agree": 2, "disagree": 0}, "on_each_pair's_order": {"agree": 1, "disagree": 0}, "mean_difference": 0.14, "mean_absolute_difference_as_percent_of_the_mean_size": 10.6, "mean_absolute_difference_in_changes_between_members_as_percent_of_their_mean_size": 19.0}, "optB88-vdW against rev-vdW-DF2": {"on_each_member's_sign": {"agree": 2, "disagree": 0}, "on_each_pair's_order": {"agree": 1, "disagree": 0}, "mean_difference": -0.02, "mean_absolute_difference_as_percent_of_the_mean_size": 3.0, "mean_absolute_difference_in_changes_between_members_as_percent_of_their_mean_size": 38.1}, "RPBE against rev-vdW-DF2": {"on_each_member's_sign": {"agree": 2, "disagree": 0}, "on_each_pair's_order": {"agree": 0, "disagree": 0, "too_close_to_tell": 1}, "mean_difference": -0.135, "mean_absolute_difference_as_percent_of_the_mean_size": 10.2, "mean_absolute_difference_in_changes_between_members_as_percent_of_their_mean_size": 119.0}}}]}